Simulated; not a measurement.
{"formula": "TlGaSe2", "space_group": "C2/c", "property": "relaxed structure and ground state", "method": {"name": "r²SCAN", "program": "VASP 6.6.1", "in_general": "The crystal is relaxed with density functional theory in VASP, a plane-wave PAW code, using r²SCAN, a meta-GGA functional, with spin. DFT starts from a learned potential's guess (PET-MAD or PET-OMat) where that lies near the starting structure, and from the starting structure too where the guess goes far. A few collinear magnetic orders are tried wherever a moment survives, and the relaxation keeps the starting symmetry unless such an order lowers it. All this is at 0 K, for perfectly ordered crystals, without zero-point energy, spin–orbit coupling, a Hubbard U or long-range dispersion forces. VASP gives the energies, forces and stresses, and our own optimiser moves the atoms and the cell, with the stress corrected for the finite cutoff.", "caveats": ["Spin–orbit coupling, which is left out, may narrow this gap. In our tests on 202 insulators with thallium, pooled over methods from PBE and r²SCAN to hybrids and G₀W₀, it took 0.15 eV off the gap in the median, and up to 1.0."]}, "structure": {"cell": {"a": 10.846, "b": 10.849, "c": 15.787, "beta": 99.77}, "sites": [["Tl", "8f", 0.0524, 0.2046, 0.3923], ["Tl", "8f", 0.2285, 0.4278, 0.119], ["Ga", "8f", 0.1008, 0.1901, 0.6631], ["Ga", "8f", 0.1457, 0.437, 0.8388], ["Se", "4e", 0, 0.4299, 0.25], ["Se", "4e", 0, 0.9487, 0.25], ["Se", "8f", 0.0498, 0.3083, 0.9334], ["Se", "8f", 0.2122, 0.0719, 0.5698], ["Se", "8f", 0.2408, 0.1872, 0.2484]], "relaxed_in": "r²SCAN", "starting_structure": "a measured one from the Crystallography Open Database", "before_relaxation": {"space_group": "C2/c", "cell": {"a": 10.779, "b": 10.776, "c": 15.663, "beta": 99.99}, "sites": [["Tl", "8f", 0.0353, 0.1891, 0.386], ["Tl", "8f", 0.2156, 0.4377, 0.1136], ["Ga", "8f", 0.1, 0.191, 0.662], ["Ga", "8f", 0.145, 0.438, 0.839], ["Se", "4e", 0, 0.426, 0.25], ["Se", "4e", 0, 0.946, 0.25], ["Se", "8f", 0.048, 0.312, 0.938], ["Se", "8f", 0.207, 0.062, 0.571], ["Se", "8f", 0.238, 0.19, 0.248]]}}, "values": {"volume_Å3_per_atom": 28.61, "density_g_per_cm3": 6.27, "formation_energy_eV_per_atom": -0.692, "cohesive_energy_eV_per_atom": 3.19, "band_gap_eV": 1.75, "least_direct_gap_eV": 1.75, "magnetic_order": "none"}, "measured": ["Measured at an unlisted temperature: a = 10.779 Å, b = 10.776 Å, c = 15.663 Å and β = 99.99° (Johnsen et al., Chemistry of Materials, 2011; COD 4000782). The relaxed volume is 2.2% larger. In the measured cell, the relaxed fractional coordinates put every atom within 0.26 Å of its measured place."], "notes_on_the_results": {"notes": ["Relaxed TlGaSe₂: space group C2/c, 32 atoms in the primitive cell, 28.61 Å³ per atom, 6.27 g/cm³", "Neighbours: Tl1 has 7 Se at 3.30 to 3.56 Å [1 more Se at 4.26 Å]. Tl2 has 7 Se at 3.30 to 3.70 Å [1 more Se at 4.14 Å]. Ga1 and Ga2 have 4 Se at 2.41 to 2.42 Å [GaSe₄ tetrahedron, angles 105 to 114°]. Se1, Se2 and Se5 have 2 Ga at 2.41 to 2.42 Å (103 to 106° apart) and 4 Tl at 3.30 to 3.56 Å. Se3 and Se4 have 2 Ga at 2.41 to 2.42 Å (104 to 107° apart) and 3 Tl at 3.33 to 3.70 Å. The shortest Ga–Ga distance is 3.78 Å, Tl–Ga 3.84 Å and Tl–Tl 3.85 Å.", "DFT ends in this structure both from the starting structure and from a learned potential's guess.", "Formation energy: −0.692 eV per atom, from hcp Tl (space group P6_3/mmc), α-Ga (space group Cmce) and trigonal Se (space group P3_121).", "Magnetism: no moments survive from a start with parallel spins.", "Band gap (r²SCAN): 1.75 eV, direct, at Γ. Spin–orbit coupling, which is left out, may narrow this gap. In our tests on 202 insulators with thallium, pooled over methods from PBE and r²SCAN to hybrids and G₀W₀, it took 0.15 eV off the gap in the median, and up to 1.0."]}, "run_times": {"this_calculation": ["The learned potential PET-MAD, first guess at the structure, which DFT may not use (32 atoms): 17 s on 4 vCPUs (Intel Xeon).", "VASP, r²SCAN single point, 2 runs (32 atoms, 9 k-points, spin-polarised, light settings): 10 to 14 min each on 16 vCPUs (AMD EPYC).", "The learned potential PET-OMat, finite-difference Hessian to precondition DFT's relaxation, 4 runs (32 atoms): 10 to 20 s each on 4 vCPUs, summing to 59 s.", "VASP, r²SCAN relaxation, 3 runs (32 atoms): from 41 min (9 k-points, 8 steps) to 2.8 h (9 k-points, 10 steps) on 16 vCPUs (AMD EPYC), summing to 5.6 h.", "VASP, r²SCAN relaxation (32 atoms, 24 k-points, 3 steps): 37 min on 32 vCPUs (AMD EPYC).", "VASP, r²SCAN single point with band energies (32 atoms, 16 k-points, bands at 47 k-points): 40 min on 16 vCPUs (Intel Xeon).", "Together these used 127 vCPU-hours."]}}